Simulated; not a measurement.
{"step": "Al(CH3CH(CH2)CH3)Br2* → AlBr2* + CH3CH(CH2)CH3*", "abbreviations": {"CH3CH(CH2)CH3": "isobutyl, C4H9"}, "face": "Al₃Ti(110)", "about": "Part of a network of reactions for the thermal atomic layer deposition of Al3Ti on itself. The slab was cut from the crystal at rev-vdW-DF2's lattice (a = 3.833, c = 8.610 Å), and is 8.1 Å thick, with its lowest 57% of atoms held and Al outermost. In rev-vdW-DF2 it had the lowest surface energy of 23 endings of 9 low-index faces that aren't polar, each in its smallest cell, at chemical potentials midway between those of the film's equilibria with its two neighbouring solids. In rev-vdW-DF2's tests of this slab with Cl, CO and an adatom, a finer k-mesh than the energies' moved an energy of adsorption by up to 0.03 eV (1.9%), a wider cell (where the site was the same) by 0.007 eV (0.5%), and more held layers by 0.07 eV (4.5%), where the percentages are of those energies' mean size.", "method": "Plane-wave PAW DFT in our DFT code. rev-vdW-DF2 made the structures and vibrations, from starts that learned potentials proposed, and r²SCAN+rVV10, optB88-vdW and RPBE are single points on those structures. optB88-vdW is close kin to rev-vdW-DF2, so their agreement shows little, and RPBE has no dispersion, so it binds large fragments too weakly. A star marks what is adsorbed. Each fragment is alone in its cell on a clean face, where a film that grows is crowded and rough. Energies are electronic, with no zero-point energy unless they say so. The slab is Al66Ti18, with its lowest 48 atoms held, in a cell of 1.40 nm² by 27.5 Å, with a dipole correction. Its k-mesh is 2×2 shifted for structures and 3×3 shifted for energies, which are extrapolated from a Gaussian smearing of 0.2 eV. Each energy had a search for lower electronic states. rev-vdW-DF2's also tested for a magnet, and the other methods have spin only where it found one. Wavenumbers are with the slab held still, so by the reduced mass the stretch of a bond to one of its atoms is too low, by up to about half where that atom is much the lighter. Reactants and products are each at their lowest found, and apart, from runs that aren't among those timed here. Free molecules and solids were relaxed in rev-vdW-DF2 too, in cells and meshes of their own, and each method has one cutoff for them and the slab. Atoms count as bonded within 1.22 times the sum of their covalent radii plus 0.1 Å, and hollows of different stacking aren't told apart.", "search": "The learned potential PET-MAD began 18 scans and 40 guesses with the bonds half made, and refined the lowest, which it also tried at 24 other places. Another learned potential climbed from 32 copies of the lowest tops. DFT tried 4 of the lowest paths, and a lower one may exist. Moves between sites and conformers are taken to be faster than the step. One calculator jumped between all these structures, which is the likely cause of any warning on its trajectory's energy.", "known_errors": ["Against 15 barriers of small molecules on Ru, Rh, Ir and NiAl, derived from measurements (three are those of functionals that match molecular beams, one of them RPBE), the mean absolute error was 0.41 eV (46% of the mean size) in rev-vdW-DF2, 0.50 (55%) in r²SCAN+rVV10, 0.35 (39%) in optB88-vdW and 0.16 (18%) in RPBE. On average rev-vdW-DF2 put the 7 from the gas 0.56 eV (77%) too low, the 5 splittings on the surface 0.29 eV (31%) too low and the 3 recombinations 0.28 eV (22%) too high. In rev-vdW-DF2, 29 differences between them of over 0.2 eV (0.87 on average) were 58% off, and 86% had the right sign. So rev-vdW-DF2 missed our pass mark (0.2 eV and 25%, with differences under 50% off and 85% right in sign). RPBE met it. Trends between faces are barely tested. No measured case had a halogen, a precursor or a large ligand, or was on Mo or a silicide.", "In all 26 whole reactions that were checked against tabulated enthalpies (of metal halides, carbonyls and RuO₄), all four methods put the way from the gaseous precursor to the film too far uphill, by a mean 1.6 to 1.9 eV a molecule (47% to 57% of the mean size). Their spread doesn't show this error, and how it's shared among the steps is unknown.", "A random 162 steps were searched again on PET-MAD alone, about three times as hard and from another seed. In rev-vdW-DF2 its top was over 0.1 eV lower (about 14% of a typical barrier) in 24, and that much higher in 11. Only 10 of the lower ones were converged saddles that lead to the products, and those were at most 0.5 eV lower.", "As a test of the program alone, VASP made r²SCAN+rVV10 single points on the same structures for 1099 steps of smaller fragments without spin. Its barriers differed from our DFT code's by a mean 0.004 eV (0.6% of their mean size), and by at most 0.03."], "outcome": "The top is a saddle that was converged on DFT's forces, with a negative curvature along its mode. DFT relaxations from its two sides gave the structures before and after it. Those could stop at 0.05 eV/Å, so either may be a shelf and no true minimum.", "top_above_the_reactants_eV": {"rev-vdW-DF2": 0.43, "r²SCAN+rVV10": 0.4, "optB88-vdW": 0.47, "RPBE": 0.48, "range": "0.08 eV, 18% of their mean size (0.07 eV without RPBE)"}, "top_above_the_free_molecule_eV": {"rev-vdW-DF2": -1.58, "r²SCAN+rVV10": -1.67, "optB88-vdW": -1.56, "RPBE": -0.32, "range": "1.35 eV, 105% of their mean size (0.11 eV without RPBE)", "signs": "agree"}, "reaction_energy_eV": {"rev-vdW-DF2": 0.28, "r²SCAN+rVV10": 0.33, "optB88-vdW": 0.31, "RPBE": 0.09, "range": "0.24 eV, 95% of their mean size (0.05 eV without RPBE)", "signs": "agree"}, "rates": {"about": "By transition-state theory, at kT/h over the highest in free energy of the top and the two sides, with no tunnelling, diffusion or count of equivalent paths. Where two fragments meet, a constant is per site, and is to be multiplied by both coverages. The adsorbate's atoms vibrate harmonically on a rigid slab, with imaginary modes and those under 50 cm⁻¹ raised to that, which understates the entropy of what is loosely bound.", "°C": [200, 300, 400], "forward": {"rev-vdW-DF2_zero_point_change_to_the_top_eV": -0.02, "rev-vdW-DF2_prefactor_over_the_top_at_300_°C_per_s": "1.5e+12", "log10_rate_constant_per_s": {"rev-vdW-DF2": [7.9, 8.6, 9.2], "r²SCAN+rVV10": [8.1, 8.8, 9.3], "optB88-vdW": [7.4, 8.2, 8.8], "RPBE": [7.3, 8.1, 8.7], "range": [0.8, 0.7, 0.6], "range_without_RPBE": [0.7, 0.6, 0.5]}}, "backward": {"rev-vdW-DF2_zero_point_change_to_the_top_eV": -0.01, "rev-vdW-DF2_prefactor_over_the_top_at_300_°C_per_s": "4.6e+11", "log10_rate_constant_per_s": {"rev-vdW-DF2": [10.3, 10.5, 10.7], "r²SCAN+rVV10": [11.0, 11.1, 11.2], "optB88-vdW": [10.1, 10.3, 10.5], "RPBE": [7.7, 8.4, 8.8], "range": [3.3, 2.7, 2.4], "range_without_RPBE": [0.9, 0.8, 0.7]}}, "from_the_gas": {"about": "Of an ideal gas that is trapped at every collision, and then either leaves or takes this step, on 15 sites a nm².", "collisions_per_site_and_s_at_10_Pa": [5200.0, 4700.0, 4300.0], "log10_chance_per_collision": {"rev-vdW-DF2": [0.0, 0.0, 0.0], "r²SCAN+rVV10": [0.0, 0.0, 0.0], "optB88-vdW": [0.0, 0.0, 0.0], "RPBE": [-2.9, -3.4, -3.7], "range": [2.9, 3.4, 3.7], "range_without_RPBE": [0.0, 0.0, 0.0]}}}, "in_rev-vdW-DF2": {"apart": {"Al(CH3CH(CH2)CH3)Br2*": "Al to 4 Al and 1 Ti; Br to 1 Al (×2)", "AlBr2*": "Al to 4 Al and 1 Ti; Br to 1 Al (×2)", "CH3CH(CH2)CH3*": "C to 1 Al"}, "along_the_path": {"before": {"eV_against_the_top_on_the_structures_mesh": -0.42, "parting_Al1–C4_Å": 2.0, "bonded": "Al to 4 Al and 1 Ti; Br to 1 Al (×2)"}, "top": {"eV_against_the_top_on_the_structures_mesh": 0.0, "parting_Al1–C4_Å": 2.18, "bonded": "Al to 3 Al and 1 Ti; Br to 1 Al (×2); C to 1 Al"}, "after": {"eV_against_the_top_on_the_structures_mesh": -0.16, "parting_Al1–C4_Å": 3.34, "bonded": "Al to 4 Al and 1 Ti; Br to 1 Al; C to 1 Al"}}, "at_the_top": {"bonds_to_the_slab_Å": {"Al1–Al(s)": [2.6, 2.91, 2.93], "Al1–Ti(s)": [2.74], "Br2–Al(s)": [2.69], "Br3–Al(s)": [2.72], "C4–Al(s)": [2.42]}, "own_bonds_Å": {"Al1–Br2": 2.52, "Al1–Br3": 2.47, "Al1–C4": 2.18, "C4–C7": 1.54, "C7–C9": 1.53, "C7–C13": 1.52}, "bader_charge_e": -1.21, "bader_charges_e": {"Al1": 1.19, "Br2": -0.8, "Br3": -0.79, "C4": -0.79, "C7": 0.08, "C9": 0.02, "C13": 0.02}, "work_function_eV": {"clean": 4.3, "with_it": 4.32}, "d_band_centre_of_the_bonded_atoms_when_clean_eV": 1.23, "largest_move_of_a_slab_atom_Å": 0.11, "wavenumbers_cm-1": "25i 34 47 55 69 77 92 97 111 125 162 185 241 244 264 283 327 362 396 515 524 801 887 931 947 978 1059 1145 1169 1178 1261 1266 1345 1348 1369 1423 1432 1443 1449 2667 2852 2874 2925 2929 2991 2993 2999 3003", "structure_Å": "Al1 0.00 0.00 1.42; Br2 -2.03 0.96 2.57; Br3 0.50 -2.05 2.72; C4 1.21 1.49 2.45; H5 0.65 1.10 3.32; H6 0.81 2.53 2.42; C7 2.69 1.53 2.88; H8 3.30 1.95 2.04; C9 2.88 2.53 4.03; H10 3.94 2.60 4.32; H11 2.31 2.20 4.92; H12 2.53 3.53 3.75; C13 3.28 0.17 3.22; H14 3.21 -0.52 2.37; H15 4.34 0.27 3.49; H16 2.75 -0.29 4.07; Ti(s) -0.35 -0.23 -1.28; Al(s) 1.07 1.96 0.08; Al(s) -1.75 1.89 0.06; Al(s) 1.02 -2.40 0.08"}}, "notes": ["No barrier was sought between the gas and its adsorbed state."], "run_times": ["a search for a fragment's poses with the learned potential PET-MAD (100 atoms): 934 s on 16 vCPUs (AMD EPYC).", "a search for a step's saddles with the learned potential PET-MAD (100 atoms): 1,650 s on 16 vCPUs (AMD EPYC).", "rev-vdW-DF2 search for a saddle and its ends in our DFT code, with the learned potential PET-MAD choosing the steps, 2 runs (100 atoms): 396 to 986 s each on 16 vCPUs (AMD EPYC, Intel Xeon).", "rev-vdW-DF2 relaxation of a slab in our DFT code (84 atoms): 22 s on 16 vCPUs (AMD EPYC).", "rev-vdW-DF2 single point on a slab in our DFT code, with a search for lower electronic states, 3 runs (84 to 100 atoms): 15 to 436 s each on 16 vCPUs (AMD EPYC, Intel Xeon).", "r²SCAN+rVV10 single point on a slab in our DFT code, with a search for lower electronic states, 2 runs (84 to 100 atoms): 85 to 183 s each on 16 vCPUs (AMD EPYC).", "optB88-vdW single point on a slab in our DFT code, with a search for lower electronic states, 2 runs (84 to 100 atoms): 29 to 99 s each on 16 vCPUs (AMD EPYC, Intel Xeon).", "RPBE single point on a slab in our DFT code, with a search for lower electronic states, 2 runs (84 to 100 atoms): 21 to 71 s each on 16 vCPUs (AMD EPYC, Intel Xeon).", "searches for saddles and their ends with a learned potential, and not DFT (100 atoms): 46 s on one shared H100.", "rev-vdW-DF2 force constants of an adsorbate by finite differences in our DFT code, 3 runs (100 atoms): 555 to 1,389 s each on 16 vCPUs (AMD EPYC, Intel Xeon)."]}